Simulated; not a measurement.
{"formula": "LiV3O8", "space_group": "P2_1/m", "property": "relaxed structure and ground state", "method": {"name": "rVV10", "program": "VASP 6.6.1", "in_general": "The crystal is relaxed with density functional theory in VASP, a plane-wave PAW code, using rVV10, a nonlocal van der Waals functional, with spin. DFT starts from a learned potential's guess (PET-MAD or PET-OMat) where that lies near the starting structure, and from the starting structure too where the guess goes far. A few collinear magnetic orders are tried wherever a moment survives, and the relaxation keeps the starting symmetry unless such an order lowers it. All this is at 0 K, for perfectly ordered crystals, without zero-point energy, spin–orbit coupling or a Hubbard U. VASP gives the energies, forces and stresses, and our own optimiser moves the atoms and the cell, with the stress corrected for the finite cutoff."}, "structure": {"cell": {"a": 6.654, "b": 3.581, "c": 11.845, "beta": 104.16}, "sites": [["Li", "2e", 0.1847, 0.25, 0.1799], ["V", "2e", 0.6999, 0.25, 0.0379], ["V", "2e", 0.7282, 0.25, 0.3068], ["V", "2e", 0.8628, 0.25, 0.581], ["O", "2e", 0.0561, 0.25, 0.4287], ["O", "2e", 0.1806, 0.25, 0.6762], ["O", "2e", 0.3916, 0.25, 0.9584], ["O", "2e", 0.4995, 0.25, 0.2187], ["O", "2e", 0.6617, 0.25, 0.4501], ["O", "2e", 0.7529, 0.25, 0.6891], ["O", "2e", 0.8285, 0.25, 0.9365], ["O", "2e", 0.8786, 0.25, 0.173]], "relaxed_in": "rVV10", "starting_structure": "a calculated one from the Materials Project", "before_relaxation": {"space_group": "P2_1/m", "cell": {"a": 6.658, "b": 3.557, "c": 11.718, "beta": 104.44}, "sites": [["Li", "2e", 0.1839, 0.25, 0.1822], ["V", "2e", 0.6966, 0.25, 0.0385], ["V", "2e", 0.7292, 0.25, 0.307], ["V", "2e", 0.8699, 0.25, 0.5809], ["O", "2e", 0.0508, 0.25, 0.4286], ["O", "2e", 0.1827, 0.25, 0.6751], ["O", "2e", 0.3929, 0.25, 0.9582], ["O", "2e", 0.5001, 0.25, 0.2186], ["O", "2e", 0.6666, 0.25, 0.4515], ["O", "2e", 0.764, 0.25, 0.691], ["O", "2e", 0.8253, 0.25, 0.9375], ["O", "2e", 0.8752, 0.25, 0.1745]]}}, "values": {"volume_Å3_per_atom": 11.4, "density_g_per_cm3": 3.49, "formation_energy_eV_per_atom": -2.48, "band_gap_eV": 1.52, "least_direct_gap_eV": 1.83, "magnetic_order": "none"}, "notes_on_the_results": {"notes": ["Relaxed LiV₃O₈: space group P2_1/m, 24 atoms in the primitive cell, 11.40 Å³ per atom, 3.49 g/cm³", "Neighbours: Li has 6 O at 2.02 to 2.34 Å [LiO₆ octahedron, uneven bonds, angles 77 to 106°]. V1 has 5 O at 1.64 to 2.04 Å [distorted VO₅ square pyramid]. V2 has 6 O (1 at 1.62 and 5 at 1.86 to 2.30 Å) [VO₆ octahedron, uneven bonds, angles 73 to 107°]. V3 has 6 O (4 at 1.62 to 1.88, 1 at 2.14 and 1 at 2.46 Å) [VO₆ octahedron, uneven bonds, angles 75 to 107°]. O1 has 4 V (2 at 1.88, 1 at 2.30 and 1 at 2.46 Å, the nearest two 144° apart). O2 has 3 V (2 at 1.89 and 1 at 2.14 Å, the nearest two 143° apart). O3 has 3 V (2 at 1.90 and 1 at 2.04 Å). O4 has 1 V at 1.62 Å and 1 Li at 2.03 Å. O5 has 2 V at 1.78 and 1.86 Å (120° apart). O6 and O7 have 1 V at 1.62 to 1.64 Å and 2 Li at 2.25 to 2.34 Å. O8 has 2 V at 1.75 and 2.07 Å and 1 Li at 2.02 Å. The shortest V–V distance is 3.15 Å, Li–V 3.25 Å and Li–Li 3.58 Å.", "Formation energy: −2.480 eV per atom, from bcc Li (space group Im-3m), bcc V (space group Im-3m) and O₂ molecules.", "Magnetism: no moments survive from a start with parallel spins.", "Band gap (rVV10): 1.52 eV, indirect, from a point near k = (0.49, 0.45, −0.46) to the zone-boundary point k = (0.5, 0, 0). The least direct gap is 1.83 eV, at a point near k = (0.33, 0, −0.22). Here k is in the reciprocal axes of the conventional cell."]}, "run_times": {"this_calculation": ["The learned potential PET-OMat, first guess at the structure, which DFT may not use (24 atoms): 15 s on 4 vCPUs (AMD EPYC).", "VASP, rVV10 single point, 2 runs (24 atoms): 74 s (18 k-points, spin-polarised, light settings) and 3.6 min (72 k-points) on 32 vCPUs (AMD EPYC).", "The learned potential PET-OMat, finite-difference Hessian to precondition DFT's relaxation (24 atoms): 20 s on 4 vCPUs (AMD EPYC).", "VASP, rVV10 relaxation (24 atoms, 18 k-points, 6 steps): 5.7 min on 32 vCPUs (AMD EPYC).", "VASP, rVV10 single point with band energies (24 atoms, 40 k-points, bands at 144 k-points): 9.9 min on 32 vCPUs (AMD EPYC).", "Together these used 11 vCPU-hours."]}}